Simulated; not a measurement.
{"property": "how strain changes a hop's barrier", "host": "monoclinic HfO2", "formula": "HfO2", "defect": "an interstitial Cu", "symbol": "Cu_i", "method": "Plane-wave PAW DFT, in a supercell of 144 sites with one k-point away from Γ, Gaussian smearing of 0.01 eV and no symmetry, at 0 K and without vibrations, dispersion or spin–orbit coupling. The starts are the lowest form and the highest saddle of the lowest path for long-range travel that a search with elastic bands had found in r²SCAN, without strain and with an older build. r²SCAN relaxed the atoms to 0.005 eV/Å without strain, and to 0.01 at each strain of the series. The saddle, to twice those forces, came from a minimum-mode search that tested its curvature and order once but not its ends, and was mostly followed by relaxations across that mode and our own Newton steps along it. HSE06 and PBEsol each moved the atoms again, without strain. Each method has its own lattice and elastic constants, and its cutoff's middle is 570 eV in r²SCAN, 510 eV in HSE06 and 510 eV in PBEsol. Each relaxed cell was searched for lower electronic states, with an open shell's net spin held. A strained one starts from the unstrained structure and magnetic order, so another form may come lower under strain. Dipoles come from the stress less the perfect supercell's, averaged over the defect's own symmetry. Charged formation energies have Kumagai and Oba's correction, with r²SCAN's static permittivity and its slope in the strain. Their dipoles take the band edge's own slope, in place of the program's estimated offset. A barrier is a plain difference of energies.", "known_error": "This kind missed its check against measurements. The main methods missed five measured migration volumes, all small, by 93% of their mean size on average. Only one was in a host with a gap, germanium, where r²SCAN has the right sign but over twice the size. No saddle's anisotropy was checked. A migration volume can depend on the supercell's size, mostly in oxides and Ge. In r²SCAN a larger supercell changed 13 of 77 migration volumes by over 10% and 0.5 Å³, with a median of 19% among those. Ten of them were among the 32 in oxides, and two among the five in Ge.", "definitions": "Strain and stress are positive in tension. The conventional cell's a lies along x and its b in the plane of x and y, and tensors are listed as xx, yy, zz, yz, xz and xy. The elastic dipole is minus the formation energy's slope in the strain, with the atoms' chemical potentials fixed. The relaxation volume is that energy's slope in the pressure, where 1 Å³ is 6.24 meV/GPa. It's the crystal's change of volume at a fixed number of sites. An atom's listed neighbours are only its nearest, and may leave out bonds that are over about a tenth longer. A charged defect's values depend on where its electrons go, and have the Fermi level tied to the valence band's top unless they name the conduction band. Where a strain splits either edge, dipoles and slopes take its mean. The barrier is the saddle's energy over the lowest form's, which needn't lie beside it, and leaves out the defect's formation. The migration dipole is the saddle's less the mean over the lowest form's orientations, and a positive migration volume means that pressure raises the barrier. Under biaxial strain the crystal is a film on the named plane with a free face, and under uniaxial stress a bar along the named direction with free sides, both by linear elasticity.", "notes": ["Another saddle on the path lay within 0.15 eV of this one, and could become the highest under strain.", "Another path's top lay within 0.15 eV of this saddle, and could come lower under strain.", "This charge needn't be the stable one at a given Fermi level.", "All the methods share a supercell and k-point that needn't have the host's symmetry. Where an unpaired electron has nearly equal orbitals to choose from, that can pick one or turn the dipole.", "At a biaxial strain of +2% in r²SCAN, the saddle may have changed its form, as an atom moved 0.34 Å."], "host_crystal": {"space_group": "P2_1/c", "a_b_c_Å": {"r²SCAN": [5.113, 5.182, 5.295], "HSE06": [5.127, 5.174, 5.302], "PBEsol": [5.096, 5.177, 5.271]}, "β_in_r²SCAN_degrees": 99.5, "volume_per_atom_Å3": {"r²SCAN": 11.53, "HSE06": 11.56, "PBEsol": 11.43}, "bulk_modulus_GPa": {"r²SCAN": 195, "HSE06": 209, "PBEsol": 185}, "elastic_constants_in_r²SCAN_GPa": {"C11": 346, "C12": 180, "C13": 97, "C15": 48, "C22": 431, "C23": 173, "C25": -9, "C33": 280, "C35": 8, "C44": 96, "C46": -11, "C55": 100, "C66": 142}, "band_gap_eV": {"r²SCAN": 4.59, "HSE06": 5.72, "PBEsol": 3.97}, "gap_under_pressure_meV_per_GPa": {"r²SCAN": 5.4, "HSE06": 0.4, "PBEsol": 9.3}}, "lowest_form": {"charge": 2, "net_spin_μB": 1, "structure_in_r²SCAN": {"point_group_within_0.04_Å": "-1", "in_words": "One Cu lies between the sites, with 4 O at 1.91 Å and 2 Hf at 2.54 Å. The largest moments, in μB, are 0.57 on Cu, 0.10 on O, 0.10 on O and 0.10 on O.", "nearest_atoms_Å": ["Cu 0.00 0.00 0.00", "O 0.49 1.66 -0.81", "O -0.01 -0.83 -1.73", "O -0.49 -1.66 0.82", "O 0.01 0.83 1.73", "Hf 1.90 0.23 -1.67", "Hf -1.90 -0.23 1.67"]}, "Bader_charges_and_volumes_in_r²SCAN": "Cu +1.05 e and 8.8 Å³; the perfect host's Hf +2.73 e and 9.8 Å³; the perfect host's O -1.36 e and 12.4 Å³", "elastic_dipole_eV": {"r²SCAN": [6.1, 11.2, 7.5, -0.3, -4.4, 2.9], "HSE06": [6.4, 11.3, 8.9, -0.5, -4.8, 3.3], "PBEsol": [5.2, 10.6, 6.3, -0.3, -3.7, 2.6]}, "relaxation_volume_Å3": {"r²SCAN": 6.7, "HSE06": 7.0, "PBEsol": 6.2}, "relaxation_volume_with_the_Fermi_level_at_the_conduction_band_Å3": {"r²SCAN": 8.5, "HSE06": 7.1, "PBEsol": 9.2}}, "saddle": {"charge": 2, "net_spin_μB": 1, "structure_in_r²SCAN": {"point_group_within_0.04_Å": "1", "in_words": "One Cu lies between the sites, with 2 O at 1.85 to 1.88 Å and 2 O at 2.04 to 2.06 Å. One Hf lies between the sites, with 3 O at 1.92 to 2.02 Å, 1 O at 2.17 Å, 1 O at 2.40 Å and 1 O at 2.62 Å. A site of Hf, which in the perfect crystal has 7 neighbours at a mean 2.15 Å, is empty, with 7 O at 2.06 to 2.42 Å from its middle. The host's other largest moves are O by 0.51 Å. The largest moments, in μB, are 0.58 on Cu and 0.10 on O.", "nearest_atoms_Å": ["Hf -1.25 -0.19 0.34", "Cu 1.77 0.12 0.14", "O 2.92 -1.03 -0.73", "O 0.58 1.08 1.23", "O -2.26 -1.23 -0.92", "O -1.72 1.70 0.27", "O 0.23 -1.42 0.97", "O 1.25 1.26 -1.48", "O -1.28 0.73 -2.27", "O 3.32 1.47 0.28", "O -2.42 -1.55 1.57", "O 0.72 -1.60 -1.70", "O -2.03 0.65 2.69"]}, "Bader_charges_and_volumes_in_r²SCAN": "Cu +1.06 e and 8.7 Å³; Hf +2.67 e and 10.8 Å³", "elastic_dipole_eV": {"r²SCAN": [11.2, 22.3, 20.2, 2.6, 2.7, -0.7], "HSE06": [11.1, 22.7, 21.5, 2.3, 2.3, -0.6], "PBEsol": [10.3, 21.4, 17.5, 2.7, 2.8, -0.4]}, "relaxation_volume_Å3": {"r²SCAN": 13.1, "HSE06": 13.1, "PBEsol": 12.0}, "relaxation_volume_with_the_Fermi_level_at_the_conduction_band_Å3": {"r²SCAN": 14.8, "HSE06": 13.2, "PBEsol": 15.0}}, "hop": {"largest_moves_between_its_ends": "Cu by (2.2, -0.1, 1.5) Å and Hf by (1.0, 0.2, -1.3) Å", "barrier_eV": {"r²SCAN": 3.15, "HSE06": 3.12, "PBEsol": 3.02}, "migration_dipole_eV": {"r²SCAN": [5.1, 11.1, 12.7, 2.6, 7.1, -0.7], "HSE06": [4.7, 11.3, 12.7, 2.3, 7.2, -0.6], "PBEsol": [5.0, 10.8, 11.2, 2.7, 6.6, -0.4]}, "migration_volume_Å3": {"r²SCAN": 6.4, "HSE06": 6.2, "PBEsol": 5.8}, "slopes_of_the_barrier": {"meV_per_%_of_biaxial_strain": {"(0 0 1)": {"r²SCAN": -18, "HSE06": -19, "PBEsol": -36}}, "meV_per_%_of_strain_under_uniaxial_stress": {"[1 0 0]": {"r²SCAN": 40, "HSE06": 47, "PBEsol": 37}}}, "classical_rates_with_an_assumed_prefactor_of_1e13_per_s": {"at_400_°C": {"log10_of_hops_per_s": {"r²SCAN": -10.6, "HSE06": -10.3, "PBEsol": -9.6}, "factor_at_1_GPa_of_pressure": {"r²SCAN": 0.5, "HSE06": 0.52, "PBEsol": 0.54}, "range_of_the_methods_in_decades": 0.9}, "at_1000_°C": {"log10_of_hops_per_s": {"r²SCAN": 0.5, "HSE06": 0.7, "PBEsol": 1.0}, "factor_at_1_GPa_of_pressure": {"r²SCAN": 0.7, "HSE06": 0.7, "PBEsol": 0.72}, "range_of_the_methods_in_decades": 0.5}}}, "agreement_of_the_methods": "Each of the defect's volumes and slopes has 3 methods. Of the 7 that aren't close to zero, they agree on every sign, and their range is a median 12% of the largest size.", "series_in_r²SCAN": {"hydrostatic_pressure": {"volume_change_%": [-1.5, 0.0, 1.5], "pressure_GPa": [2.81, 0.0, -3.03], "lowest_form": {"mean_distance_from_Cu_to_its_4_nearest_O_Å": [1.909, 1.912, 1.916]}, "saddle": {"mean_distance_from_Cu_to_its_4_nearest_O_Å": [1.949, 1.957, 1.966]}, "barrier_eV": [3.265, 3.146, 3.032]}, "biaxial_strain_on_(0 0 1)": {"strain_%": [-2.0, -1.0, 0.0, 1.0, 2.0], "stress_GPa": [-8.93, -4.41, 0.0, 4.25, 8.31], "volume_change_per_unit_strain": 1.05, "lowest_form": {"mean_distance_from_Cu_to_its_4_nearest_O_Å": [1.913, 1.913, 1.912, 1.912, 1.912]}, "saddle": {"mean_distance_from_Cu_to_its_4_nearest_O_Å": [1.957, 1.957, 1.957, 1.958, 1.957]}, "barrier_eV": [3.188, 3.165, 3.146, 3.127, 3.036]}, "uniaxial_stress_along_[1 0 0]": {"strain_%": [-1.0, 0.0, 1.0], "stress_GPa": [-2.36, 0.0, 2.48], "volume_change_per_unit_strain": 0.52, "lowest_form": {"mean_distance_from_Cu_to_its_4_nearest_O_Å": [1.914, 1.912, 1.91]}, "saddle": {"mean_distance_from_Cu_to_its_4_nearest_O_Å": [1.953, 1.957, 1.962]}, "barrier_eV": [3.108, 3.146, 3.189]}}, "run_times": ["r²SCAN relaxation and search for lower states of the perfect supercell, in the DFT code (144 atoms): 178 s on 16 vCPUs (AMD EPYC).", "r²SCAN relaxation and search for lower states, in the DFT code (145 atoms): 159 s on 16 vCPUs (AMD EPYC).", "r²SCAN relaxations and searches for lower states under strain of the perfect supercell, in the DFT code, 3 runs (144 atoms): 237 to 475 s each on 16 vCPUs (AMD EPYC).", "r²SCAN relaxations and searches for lower states under strain, in the DFT code (145 atoms): 1,073 s on 16 vCPUs (AMD EPYC).", "r²SCAN saddle search and search for lower states, in the DFT code (145 atoms): 816 s on 16 vCPUs (AMD EPYC).", "r²SCAN saddle searches and searches for lower states under strain, in the DFT code (145 atoms): 2,436 s on 16 vCPUs (AMD EPYC).", "HSE06 relaxation and search for lower states of the perfect supercell, in the DFT code (144 atoms): 42 s on one H200.", "HSE06 relaxation and search for lower states, in the DFT code (145 atoms): 41 s on one H100.", "HSE06 saddle search and search for lower states, in the DFT code (145 atoms): 51 s on one H200.", "PBEsol relaxation and search for lower states of the perfect supercell, in the DFT code (144 atoms): 105 s on 8 vCPUs (AMD EPYC).", "PBEsol relaxation and search for lower states, in the DFT code (145 atoms): 183 s on 8 vCPUs (AMD EPYC).", "PBEsol saddle search and search for lower states, in the DFT code (145 atoms): 317 s on 8 vCPUs (AMD EPYC)."]}